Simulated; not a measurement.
{"formula": "Mn2Ga5", "space_group": "P4/mbm", "property": "core-level shift in X-ray photoemission", "of": {"line": "Ga 2p", "reference": "gallium, in space group 64"}, "method": {"name": "r²SCAN without spin–orbit coupling, with a core electron lifted to the Fermi level on one atom in a supercell of 42 atoms, and the valence electrons relaxed (ΔSCF). Our own script subtracts the reference crystal's result", "program": "VASP 6.6.1", "known_error": "Our only tests on magnets were ten lines of Fe, Co, Ni, NiO, Co₃Sn₂S₂, CuBi₂O₄ and VN (to which r²SCAN gives moments), of which divalent Cu's lay 1.5 eV below the measured one, and the others from 0.7 below to 0.4 above, while in ionic oxides without moments most lines were about 1 eV too high."}, "notes": ["The sites of Ga are numbered as the structure lists them, and a value without a site is the mean over its atoms.", "A positive shift is a higher binding energy than the reference's. The initial-state part is from the level's depth in the ground state, and the screening part is positive where the hole is screened less well than in the reference. Satellites, vibrations and surfaces are left out.", "The level's depth is from the crystal's own cell, and the screening part from two runs of the supercell with the same settings, with the hole and without. There the hole's atom is a species of its own, and the others may have softer PAW files.", "The reference was calculated at its measured structure.", "The remaining notes are on the crystal's structure and ground state.", "r²SCAN can give a metal moments that are too large, or that the real one lacks, and can choose the wrong order."], "caution": "The crystal's structure or ground state is in some doubt; see the notes after the results.", "values": {"binding_energy_from_the_fermi_level_eV": 1116.45, "binding_energy_shift_eV": 0.05, "initial_state_part_eV": 0.06, "screening_part_eV": -0.01, "binding_energy_from_the_fermi_level_by_site_eV": {"Ga1": 1116.4, "Ga2": 1116.46}, "binding_energy_shift_by_site_eV": {"Ga1": 0.0, "Ga2": 0.06}, "initial_state_part_by_site_eV": {"Ga1": 0.03, "Ga2": 0.07}, "screening_part_by_site_eV": {"Ga1": -0.04, "Ga2": 0.0}, "counted_from": "the Fermi level", "reference_counted_from": "the Fermi level"}, "structure": {"cell": {"a": 8.781, "c": 2.696}, "sites": [["Mn", "4g", 0.1793, 0.6793, 0], ["Ga", "2c", 0, 0.5, 0.5], ["Ga", "8j", 0.0639, 0.2064, 0.5]], "relaxed_in": "r²SCAN", "starting_structure": "a measured one from the Crystallography Open Database"}, "ground_state": {"method": "r²SCAN", "program": "our DFT code", "energy_above_hull_meV_per_atom": 18, "magnetic_order": "ferromagnetic", "kind_of_order_is_decided_in_this_method": false}, "notes_on_the_results": {"notes": ["The spins were started in the crystal's ferromagnetic order. The reference, gallium, is calculated with no moments allowed, so any shift includes what the moments themselves do.", "The remaining notes are on the crystal's structure and ground state.", "The magnetic order is undecided, since the lowest states are too close to rank with confidence."]}, "run_times": {"this_property": ["VASP, r²SCAN ground state with its core levels, 2 runs: 2.0 min (4 atoms, 2,700 k-points) and 8.1 min (14 atoms, 450 k-points, spin-polarised) on 16 vCPUs (AMD EPYC).", "VASP, r²SCAN ΔSCF core-level binding energy from a ground state and a core-hole run, 3 runs (36 k-points): from 2.7 min (32 atoms) to 12 min (42 atoms, spin-polarised) on 16 vCPUs, summing to 22 min.", "Together these used 8.5 vCPU-hours.", "Its runs, timed or not, include those on its reference."]}}